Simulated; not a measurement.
{"formula": "La8Mg3", "space_group": "C2/m", "property": "Bader charges", "method": {"name": "r²SCAN, with Bader's analysis of the density", "program": "our DFT code", "known_error": "In our tests on over 100 crystals, our DFT code's and VASP's mean charges of an element differed by 0.01 e in the median, and by about 0.3 e at most, in perchlorates, where our DFT code's match a calculation with all the electrons."}, "notes": ["Sites are numbered by element in the order of the structure's list, and are given only where an element's atoms differ by 0.05 e or more.", "A Bader charge is not an oxidation state: in a salt it's usually smaller, and in an alloy it also counts how the atoms share the space.", "Our own script averages the atoms' charges, and gives any maximum of the density on a bond between two like atoms of a non-metal or metalloid to those atoms.", "Electrons between the atoms, as in an electride, count as an atom's unless the density has a maximum there."], "caution": "The crystal's structure or ground state is in some doubt; see the notes after the results.", "structure": {"cell": {"a": 13.207, "b": 3.981, "c": 14.999, "beta": 105.31}, "sites": [["La", "4i", 0.205, 0, 0.2944], ["La", "4i", 0.293, 0, 0.9113], ["La", "4i", 0.3772, 0, 0.5269], ["La", "4i", 0.4588, 0, 0.1709], ["Mg", "2a", 0, 0, 0], ["Mg", "4i", 0.0749, 0, 0.6509]], "relaxed_in": "r²SCAN", "starting_structure": "a calculated one from the Alexandria database"}, "values": {"mean_charges_e": {"La": 0.27, "Mg": -0.72}, "charges_of_unlike_sites_e": {"La1": 0.18, "La2": 0.21, "La3": 0.28, "La4": 0.41, "Mg1": -0.83, "Mg2": -0.67}, "mean_basin_volumes_Å3": {"La": 35.9, "Mg": 31.0}}, "ground_state": {"method": "r²SCAN", "program": "our DFT code", "energy_above_hull_meV_per_atom": 21, "magnetic_order": "ferrimagnetic", "kind_of_order_is_decided_in_this_method": false}, "notes_on_the_results": {"notes": ["The remaining notes are on the crystal's structure and ground state.", "The magnetic order is undecided, since the lowest states are too close to rank with confidence. DFT often gives a metal weak moments that the real one lacks, so this one's may not be real."]}, "run_times": {"this_property": ["Our DFT code, r²SCAN single point with Bader charges, 2 runs (11 atoms, 320 k-points, spin-polarised): 96 s to 2.3 min each on 16 vCPUs (AMD EPYC)."]}}